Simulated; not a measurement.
{"formula": "Ca3PbSe4", "space_group": "Cmmm", "property": "effective masses", "method": {"name": "r²SCAN+rVV10 without spin–orbit coupling or phonons, as the bare bands' conductivity masses, averaged over each edge's carriers at 300 K", "program": "The DFT code and BoltzTraP2 26.3.1", "known_error": "Without spin–orbit coupling, masses in compounds of Tl, Pb, Bi, Po or At can be far off, and in our tests on two lead chalcogenides were about four times the measured ones or more."}, "notes": ["A carrier's mass is the harmonic mean over directions.", "The distance to the next band is the least at one k-point, among the states within 0.1 eV of the edge.", "Spin–orbit coupling on its heavy atoms can change the masses markedly.", "Coordinates of k are in the reciprocal axes of the conventional cell.", "The remaining notes are on the crystal's structure and ground state.", "The gap in r²SCAN+rVV10 is typically 20 to 30% too narrow, by our tests.", "With spin–orbit coupling a gap in r²SCAN+rVV10 is usually too narrow, so it needn't be nearer the real one than the gap without."], "caution": "Some of these results are doubtful; see the notes after them.", "structure": {"cell": {"a": 8.476, "b": 11.966, "c": 4.22}, "sites": [["Ca", "2a", 0, 0, 0], ["Ca", "4f", 0.25, 0.25, 0.5], ["Pb", "2b", 0.5, 0, 0], ["Se", "4h", 0.2408, 0, 0.5], ["Se", "4i", 0, 0.2458, 0]], "relaxed_in": "r²SCAN+rVV10", "starting_structure": "a calculated one from the Alexandria database"}, "values": {"electron_mass_mₑ": 0.47, "electron_masses_by_direction_mₑ": {"along c": 0.35, "along a": 0.37, "along b": 1.2}, "electron_density_of_states_mass_mₑ": 0.64, "effective_density_of_conduction_states_at_300_K_per_cm3": 1.3e+19, "conduction_bottom_at": "Γ", "distance_to_the_next_conduction_band_eV": 0.03, "hole_mass_mₑ": 0.84, "hole_masses_by_direction_mₑ": {"along a": 0.44, "along c": 0.8, "along b": 19}, "hole_density_of_states_mass_mₑ": 2.2, "effective_density_of_valence_states_at_300_K_per_cm3": 8e+19, "valence_top_at": "zone-boundary point k = (0.5, 0.5, 0)", "distance_to_the_next_valence_band_eV": 0.54}, "ground_state": {"method": "r²SCAN+rVV10", "program": "dft", "energy_above_hull_meV_per_atom": 19, "magnetic_order": "none"}, "notes_on_the_results": {"notes": ["With spin–orbit coupling the conduction bottom is at the zone-boundary point k = (0.5, 0.5, 0), so the electrons' masses may differ from these."]}, "run_times": {"this_property": ["r²SCAN+rVV10 single point with band energies (8 atoms, 54 k-points, bands at 54 k-points): 18 s on 4 vCPUs (Intel Xeon).", "r²SCAN+rVV10 single point with band energies, 5 runs (8 atoms, 54 k-points): from 7 s (bands at 190 k-points) to 15 s (bands at 280 k-points) on 16 vCPUs, summing to 55 s.", "BoltzTraP2, band interpolation and Boltzmann transport (8 atoms, 4 bands, 748 irreducible k-points): 28 s on 4 vCPUs (AMD EPYC).", "Together these used 18 vCPU-minutes."]}}